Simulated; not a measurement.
{"formula": "Sc5Mg2Ir2In", "space_group": "P4/mbm", "property": "Bader charges", "method": {"name": "r²SCAN, with Bader's analysis of the density", "program": "our DFT code", "known_error": "In our tests on over 100 crystals, our DFT code's and VASP's mean charges of an element differed by 0.01 e in the median, and by about 0.3 e at most, in perchlorates, where our DFT code's match a calculation with all the electrons."}, "notes": ["Sites are numbered by element in the order of the structure's list, and are given only where an element's atoms differ by 0.05 e or more.", "A Bader charge is not an oxidation state: in a salt it's usually smaller, and in an alloy it also counts how the atoms share the space.", "Our own script averages the atoms' charges, and gives any maximum of the density on a bond between two like atoms of a non-metal or metalloid to those atoms.", "Electrons between the atoms, as in an electride, count as an atom's unless the density has a maximum there.", "The values leave out spin–orbit coupling."], "values": {"mean_charges_e": {"Sc": 1.41, "Mg": 0.61, "Ir": -3.15, "In": -1.99}, "charges_of_unlike_sites_e": {"Sc1": 1.47, "Sc2": 1.4}, "mean_basin_volumes_Å3": {"Sc": 13.4, "Mg": 18.1, "Ir": 39.6, "In": 39.9}}, "structure": {"cell": {"a": 11.346, "c": 3.447}, "sites": [["Sc", "2c", 0, 0.5, 0.5], ["Sc", "8j", 0.0725, 0.21, 0.5], ["Mg", "4g", 0.1763, 0.6763, 0], ["Ir", "4g", 0.3719, 0.8719, 0], ["In", "2a", 0, 0, 0]], "relaxed_in": "r²SCAN", "starting_structure": "a calculated one from the Alexandria database"}, "ground_state": {"method": "r²SCAN", "program": "our DFT code", "energy_above_hull_meV_per_atom": 90, "magnetic_order": "none"}, "run_times": {"this_property": ["Our DFT code, r²SCAN single point with Bader charges (20 atoms, 224 k-points): 38 s on 16 vCPUs (Intel Xeon)."]}}